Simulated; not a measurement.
{"formula": "CsHo3Te5", "space_group": "Pnma", "property": "band gap", "method": {"name": "HSE06, without phonons or spin–orbit coupling, but for the values that name the coupling", "program": "our DFT code", "known_error": "In our tests on six semiconductors with 4f electrons in the core, HSE06's gap was narrower than the measured one, mostly an edge of absorption, by 0.35 eV on average and by up to 0.6."}, "notes": ["Real 4f levels can lie within the gap, and absorb light below it.", "The remaining notes are on the crystal's structure and ground state.", "Ho is calculated as trivalent, with its 4f electrons held in the core, so their moment and levels are left out. Its PAW file is pslibrary's, regenerated with an added f projector that was set by agreement with VASP.", "The ground state's values with spin–orbit coupling are our DFT code's without it, plus the changes that VASP finds in r²SCAN, since our DFT code can't add it with our PAW files that hold 4f electrons in the core."], "caution": "The crystal's structure or ground state is in some doubt; see the notes after the results.", "structure": {"cell": {"a": 23.736, "b": 4.359, "c": 12.832}, "sites": [["Cs", "4c", 0.086, 0.25, 0.1387], ["Ho", "4c", 0.1763, 0.25, 0.7974], ["Ho", "4c", 0.196, 0.25, 0.4498], ["Ho", "4c", 0.4444, 0.25, 0.1097], ["Te", "4c", 0.048, 0.25, 0.7758], ["Te", "4c", 0.068, 0.25, 0.4415], ["Te", "4c", 0.3041, 0.25, 0.7903], ["Te", "4c", 0.3146, 0.25, 0.1232], ["Te", "4c", 0.3231, 0.25, 0.4583]], "relaxed_in": "r²SCAN+rVV10", "starting_structure": "a calculated one from the Materials Project"}, "values": {"band_gap_eV": 1.36, "gap_type": "direct", "valence_top_at": "Γ", "conduction_bottom_at": "Γ", "least_direct_gap_eV": 1.36, "band_gap_with_spin_orbit_eV": 1.1, "least_direct_gap_with_spin_orbit_eV": 1.1}, "ground_state": {"method": "r²SCAN+rVV10", "program": "our DFT code", "energy_above_hull_meV_per_atom": 0, "band_gap_eV": 1.06, "band_gap_with_spin_orbit_eV": 0.79, "magnetic_order_without_4f_moments": "none"}, "notes_on_the_results": {"notes": ["The gap with spin–orbit coupling is HSE06's, less the 0.26 eV that the coupling takes from the gap in VASP's r²SCAN on this structure. That is only an estimate, and may be too wide, since VASP's band edges weren't searched for. The least direct gap with it is estimated in the same way. The coupling can't be added in our DFT code, since our PAW files with 4f electrons in the core are only scalar-relativistic.", "The remaining notes are on the crystal's structure and ground state.", "The ground state's band edges weren't searched for again with spin–orbit coupling, so its gap with that may be too wide."]}, "run_times": {"this_property": ["Our DFT code, HSE06 single point with band energies (36 atoms, 6 k-points, bands at 7 k-points): 45 min on 32 vCPUs (AMD EPYC)."]}}